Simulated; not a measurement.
{"material": "amorphous Sc₀.₈Er₀.₂O₁.₅ on Si", "family": "amorphous insulators on silicon, germanium and other cubic channels", "design": {"channel": "Si", "host": "Sc", "guest": "Er", "share": 0.2, "nitrogen": 0}, "what": "one periodic stack of amorphous Sc₀.₈Er₀.₂O₁.₅ and Si(001), with two interfaces", "formula": "Er9Sc37O85Si88", "method": "A stack is periodic, with two abrupt interfaces on Si(001), and has no native oxide, interlayer, hydrogen or fixed charge. The insulator has just enough extra anions to take the electrons of the faces' cut bonds. The insulator was melted and quenched between the faces by the learned potential PET-MAD, with every mass set to 25 u, under restraints that keep the channel whole, its back bonds free of anions, the anions apart and the film unpolarised. Then r²SCAN relaxed it for up to about eight steps at one k-point, with the channel's inner planes held, and lined up the two sides by the potentials at their atoms. The insulator's edges are medians over 6 cells of the glass alone, which PET-MAD quenched and r²SCAN relaxed. They are from PBE0 with 1/ε∞ of exact exchange, in one snapshot of PET-MAD's zero-point and 300 K vibrations. The channel's edges are HSE06's at r²SCAN's lattice, with the valence edge raised as spin–orbit coupling raises r²SCAN's. The code is our DFT code, but for the channel's lattice and spin–orbit shift and the glass's ε∞, which are VASP's.", "check_against_measurements": {"summary": "This method failed its check, against internal photoemission from one group on 12 channels and photoemission from seven groups on silicon. Between channels, a change in the insulator's conduction edge over the channel's valence edge was 0.68 eV off (root mean square), where 0.5 was allowed and predicting no change gives 0.70. A change of insulator was 0.69 eV off for electrons, against 0.64, and 0.87 for holes, against 0.92. Without silica, both were about twice as far off as predicting no change. Against internal photoemission, the conduction edges of insulators other than silica lay 0.5 eV too low on silicon, on average, and 0.5 eV too high on germanium. Barriers for holes were 0.7 eV too high on average, and Al₂O₃'s and HfO₂'s on silicon 0.9 to 2.3 eV too high. Nine of the alloy channels weren't compared, SiGe among them. The channel's gap, which the barrier for electrons subtracts, is unchecked, as are the density, the permittivity and the bonds.", "properties": {}}, "known_limit": "Where our DFT code holds a lanthanide's 4f shell in the core, it uses pslibrary's PAW files with an added f projector. That projector was set by agreement with VASP, so a repeat in VASP isn't wholly independent.", "caveats": ["The potential feels no long-range field, and it sets where the ions near the interface end up, and so the interface's dipole. Melting eight pairs again in r²SCAN moved their mean barriers by up to 0.7 eV, and the standard errors leave that out.", "A stack has a gap if r²SCAN gives it over 0.3 eV at its one k-point. The others are averaged in, and the mean is unsound if they are the majority.", "The learned potential treated Er as Y. DFT has Er with its 4f shell in the core, so the edges leave out any 4f levels.", "By our own rule, a cell is partly crystallised if its cations' strongest Bragg peak is over half a perfect crystal's. Glassy ones have 0.15 to 0.4 of it, and some lie between.", "The hybrid's gaps of these glasses can miss those of real films by about 2 eV either way. Silica's is 9.9 eV against a measured 8.9 (Afanas'ev and Stesmans, 2000)."], "against_photoemission": "This very pair wasn't compared. In the check's Sc₂O₃ on Si, the insulator's conduction edge over the channel's valence edge is 0.33 eV below one group's measured value, and the barrier for holes is 0.51 eV above what follows from that group's gap of the insulator. This design may miss by another amount.", "this_stack": {"electron_barrier_ev": 1.838, "hole_barrier_ev": 3.002, "r2scan_gap_at_one_k_point_ev": 1.252}, "mean_of_all_stacks": {"electron_barrier_ev": 1.636, "hole_barrier_ev": 3.205, "percent_with_a_gap": 100.0}, "partly_crystallised": false, "strongest_bragg_peak_of_the_cations": 0.234, "mean_atom_of_the_channel_faces": {"bonds_to_insulator_anions": 2.0, "bonds_to_insulator_cations": 0.0, "bonds_along_the_face": 0.0, "share_with_under_four_bonds": 0.0}, "largest_force_left_ev_angstrom": 0.078, "quench_ps": 14.1, "structure_from_learned_potential": {"lattice_angstrom": [[10.88, 0.0, 0.0], [0.0, 10.88, 0.0], [0.0, 0.0, 31.211]], "sites_fractional": [["Si", 0.026, 0.0395, 0.4329], ["Si", 0.2369, 0.2371, 0.4326], ["Si", 0.9928, 0.4603, 0.4363], ["Si", 0.272, 0.7691, 0.4418], ["Si", 0.489, 0.9684, 0.4378], ["Si", 0.7725, 0.2662, 0.4358], ["Si", 0.5229, 0.5318, 0.4397], ["Si", 0.7342, 0.7345, 0.4341], ["Si", 0.126, 0.3675, 0.3872], ["Si", 0.3815, 0.1186, 0.3951], ["Si", 0.1289, 0.8771, 0.3967], ["Si", 0.3752, 0.6282, 0.3944], ["Si", 0.6223, 0.3767, 0.3969], ["Si", 0.8769, 0.1305, 0.3889], ["Si", 0.6231, 0.8693, 0.3897], ["Si", 0.885, 0.621, 0.3964], ["Si", 0.9986, 0.2502, 0.3448], ["Si", 0.2521, 0.9994, 0.3501], ["Si", 0.0028, 0.7516, 0.3516], ["Si", 0.2524, 0.5023, 0.349], ["Si", 0.5006, 0.2502, 0.3512], ["Si", 0.7497, 0.9992, 0.3484], ["Si", 0.4972, 0.7467, 0.3474], ["Si", 0.7514, 0.5004, 0.3512], ["Si", 0.125, 0.125, 0.305], ["Si", 0.375, 0.375, 0.305], ["Si", 0.125, 0.625, 0.305], ["Si", 0.375, 0.875, 0.305], ["Si", 0.625, 0.125, 0.305], ["Si", 0.875, 0.375, 0.305], ["Si", 0.625, 0.625, 0.305], ["Si", 0.875, 0.875, 0.305], ["Si", 0.0, 0.0, 0.2614], ["Si", 0.25, 0.25, 0.2614], ["Si", 0.0, 0.5, 0.2614], ["Si", 0.25, 0.75, 0.2614], ["Si", 0.5, 0.0, 0.2614], ["Si", 0.75, 0.25, 0.2614], ["Si", 0.5, 0.5, 0.2614], ["Si", 0.75, 0.75, 0.2614], ["Si", 0.125, 0.375, 0.2179], ["Si", 0.375, 0.125, 0.2179], ["Si", 0.125, 0.875, 0.2179], ["Si", 0.375, 0.625, 0.2179], ["Si", 0.625, 0.375, 0.2179], ["Si", 0.875, 0.125, 0.2179], ["Si", 0.625, 0.875, 0.2179], ["Si", 0.875, 0.625, 0.2179], ["Si", 0.0, 0.25, 0.1743], ["Si", 0.25, 0.0, 0.1743], ["Si", 0.0, 0.75, 0.1743], ["Si", 0.25, 0.5, 0.1743], ["Si", 0.5, 0.25, 0.1743], ["Si", 0.75, 0.0, 0.1743], ["Si", 0.5, 0.75, 0.1743], ["Si", 0.75, 0.5, 0.1743], ["Si", 0.125, 0.125, 0.1307], ["Si", 0.375, 0.375, 0.1307], ["Si", 0.125, 0.625, 0.1307], ["Si", 0.375, 0.875, 0.1307], ["Si", 0.625, 0.125, 0.1307], ["Si", 0.875, 0.375, 0.1307], ["Si", 0.625, 0.625, 0.1307], ["Si", 0.875, 0.875, 0.1307], ["Si", 0.9982, 0.999, 0.0888], ["Si", 0.2496, 0.2553, 0.0846], ["Si", 0.0011, 0.4949, 0.0835], ["Si", 0.258, 0.7471, 0.088], ["Si", 0.4959, 0.0013, 0.0855], ["Si", 0.745, 0.2591, 0.0851], ["Si", 0.4992, 0.4993, 0.0838], ["Si", 0.7519, 0.7499, 0.0853], ["Si", 0.1294, 0.3743, 0.0351], ["Si", 0.3732, 0.1307, 0.0405], ["Si", 0.1329, 0.8761, 0.0487], ["Si", 0.3765, 0.6286, 0.0392], ["Si", 0.6204, 0.3805, 0.0352], ["Si", 0.8764, 0.1287, 0.0464], ["Si", 0.6255, 0.8782, 0.0419], ["Si", 0.8741, 0.6211, 0.0396], ["Si", 0.0117, 0.2186, 0.9972], ["Si", 0.2228, 0.0193, 0.0017], ["Si", 0.0337, 0.7328, 0.0062], ["Si", 0.2408, 0.5267, 0.9907], ["Si", 0.5181, 0.2236, 0.9919], ["Si", 0.7385, 0.0262, 0.0017], ["Si", 0.5178, 0.7418, 0.9954], ["Si", 0.7259, 0.5301, 0.9896], ["O", 0.4483, 0.9524, 0.7358], ["Sc", 0.295, 0.3421, 0.5874], ["Sc", 0.9028, 0.9155, 0.5927], ["O", 0.2285, 0.6989, 0.4858], ["Sc", 0.7331, 0.2864, 0.5415], ["Sc", 0.8634, 0.8257, 0.8296], ["O", 0.0598, 0.8946, 0.5519], ["O", 0.6954, 0.4494, 0.7488], ["O", 0.9603, 0.0234, 0.7156], ["Er", 0.9752, 0.9658, 0.9194], ["Sc", 0.5132, 0.7048, 0.823], ["O", 0.2192, 0.7119, 0.6106], ["O", 0.801, 0.9701, 0.9583], ["O", 0.7355, 0.2008, 0.4811], ["O", 0.2837, 0.4202, 0.8434], ["O", 0.2713, 0.1613, 0.7029], ["O", 0.4366, 0.3699, 0.761], ["O", 0.7024, 0.2291, 0.6019], ["O", 0.6346, 0.651, 0.9782], ["Sc", 0.3594, 0.5384, 0.8851], ["Sc", 0.2911, 0.4707, 0.781], ["O", 0.5096, 0.1651, 0.8314], ["Sc", 0.134, 0.769, 0.6659], ["Sc", 0.3628, 0.6006, 0.644], ["O", 0.2792, 0.9572, 0.96], ["O", 0.7599, 0.936, 0.6323], ["O", 0.7009, 0.9872, 0.7071], ["O", 0.8811, 0.7837, 0.8938], ["Sc", 0.356, 0.7665, 0.7327], ["O", 0.4682, 0.7173, 0.6798], ["Sc", 0.6724, 0.0381, 0.8324], ["O", 0.9522, 0.5391, 0.7062], ["O", 0.9611, 0.7853, 0.639], ["O", 0.7619, 0.3654, 0.8567], ["Sc", 0.9779, 0.6446, 0.7636], ["O", 0.4899, 0.6429, 0.5936], ["Sc", 0.2023, 0.7333, 0.8269], ["O", 0.929, 0.2679, 0.7559], ["O", 0.9969, 0.6191, 0.544], ["O", 0.766, 0.4839, 0.9424], ["Sc", 0.0453, 0.4351, 0.5562], ["O", 0.7356, 0.7162, 0.6838], ["O", 0.0342, 0.8056, 0.803], ["Sc", 0.8811, 0.3607, 0.9071], ["Er", 0.0271, 0.1065, 0.5395], ["O", 0.2299, 0.6313, 0.6939], ["O", 0.8423, 0.649, 0.8061], ["Sc", 0.6163, 0.8814, 0.7519], ["O", 0.3462, 0.0082, 0.8695], ["O", 0.814, 0.0173, 0.5458], ["O", 0.5764, 0.0021, 0.4769], ["O", 0.0703, 0.4721, 0.4806], ["O", 0.1246, 0.6278, 0.9792], ["O", 0.4909, 0.4707, 0.6764], ["O", 0.7656, 0.6986, 0.591], ["Sc", 0.3766, 0.023, 0.6834], ["Sc", 0.5174, 0.5161, 0.5507], ["O", 0.8717, 0.0192, 0.8591], ["Sc", 0.8384, 0.3867, 0.7153], ["O", 0.7327, 0.1735, 0.7932], ["O", 0.2633, 0.8761, 0.7859], ["O", 0.9972, 0.8094, 0.9639], ["O", 0.3394, 0.6489, 0.7851], ["Er", 0.6028, 0.7888, 0.6302], ["Sc", 0.8089, 0.1143, 0.736], ["O", 0.2706, 0.4166, 0.644], ["O", 0.5352, 0.9137, 0.8109], ["O", 0.1356, 0.8416, 0.8898], ["Er", 0.6728, 0.8462, 0.9206], ["Sc", 0.7602, 0.9965, 0.4897], ["O", 0.9102, 0.2979, 0.5506], ["O", 0.2463, 0.4893, 0.5504], ["O", 0.6933, 0.4699, 0.5358], ["Sc", 0.6497, 0.0809, 0.6508], ["O", 0.0078, 0.7849, 0.7207], ["Sc", 0.099, 0.4613, 0.8529], ["O", 0.2913, 0.3259, 0.4688], ["Er", 0.6041, 0.3432, 0.8047], ["Er", 0.7549, 0.5704, 0.8644], ["O", 0.7693, 0.2229, 0.6843], ["Sc", 0.1022, 0.2107, 0.7291], ["Sc", 0.3745, 0.3227, 0.7023], ["O", 0.9532, 0.5289, 0.89], ["O", 0.9379, 0.2491, 0.9538], ["Sc", 0.1117, 0.4599, 0.6788], ["O", 0.1027, 0.1005, 0.9818], ["O", 0.6095, 0.016, 0.8941], ["O", 0.8745, 0.3726, 0.4479], ["O", 0.2371, 0.8925, 0.6967], ["O", 0.9473, 0.0164, 0.4758], ["O", 0.5615, 0.707, 0.7582], ["O", 0.1793, 0.6074, 0.8805], ["Sc", 0.8613, 0.8728, 0.6886], ["O", 0.4547, 0.5156, 0.4864], ["O", 0.7791, 0.7969, 0.4795], ["Sc", 0.6132, 0.5814, 0.7112], ["O", 0.4812, 0.8022, 0.9488], ["O", 0.1326, 0.1373, 0.4518], ["O", 0.0191, 0.2992, 0.866], ["O", 0.2001, 0.381, 0.7316], ["O", 0.4826, 0.3666, 0.5834], ["O", 0.7701, 0.9274, 0.7859], ["Sc", 0.5978, 0.3511, 0.641], ["Sc", 0.1401, 0.7349, 0.5528], ["O", 0.5038, 0.2105, 0.6692], ["O", 0.5418, 0.5287, 0.8459], ["Sc", 0.0959, 0.928, 0.7556], ["O", 0.5061, 0.9693, 0.639], ["O", 0.1468, 0.2639, 0.5638], ["O", 0.0225, 0.2993, 0.6792], ["O", 0.3743, 0.7273, 0.8662], ["O", 0.4662, 0.2432, 0.9441], ["O", 0.7435, 0.4664, 0.6583], ["O", 0.6321, 0.1243, 0.987], ["O", 0.9907, 0.4707, 0.6173], ["Sc", 0.2581, 0.4989, 0.4884], ["Er", 0.941, 0.1808, 0.8201], ["O", 0.1104, 0.5577, 0.7972], ["Sc", 0.3162, 0.8659, 0.908], ["Sc", 0.4692, 0.1286, 0.8929], ["Sc", 0.0382, 0.6871, 0.9136], ["O", 0.9778, 0.0802, 0.6058], ["O", 0.3789, 0.8716, 0.4522], ["Sc", 0.8595, 0.6069, 0.6425], ["Sc", 0.3842, 0.0095, 0.8047], ["Er", 0.9064, 0.255, 0.6261], ["O", 0.638, 0.6263, 0.4513], ["Er", 0.8073, 0.6406, 0.5294], ["O", 0.3135, 0.5, 0.9467], ["O", 0.1019, 0.0993, 0.7833], ["O", 0.6642, 0.7544, 0.8595]]}, "structure_after_r2scan": {"lattice_angstrom": [[10.88, 0.0, 0.0], [0.0, 10.88, 0.0], [0.0, 0.0, 31.211]], "sites_fractional": [["Si", 0.0247, 0.0405, 0.4347], ["Si", 0.2341, 0.2375, 0.4345], ["Si", 0.9884, 0.4614, 0.4372], ["Si", 0.2705, 0.7706, 0.443], ["Si", 0.4872, 0.9676, 0.4391], ["Si", 0.7712, 0.2669, 0.4364], ["Si", 0.5206, 0.5326, 0.441], ["Si", 0.7316, 0.7337, 0.4356], ["Si", 0.1239, 0.3678, 0.3887], ["Si", 0.3802, 0.1195, 0.397], ["Si", 0.1274, 0.8781, 0.3981], ["Si", 0.3739, 0.6291, 0.3954], ["Si", 0.6204, 0.377, 0.3979], ["Si", 0.8767, 0.1306, 0.3899], ["Si", 0.622, 0.8695, 0.391], ["Si", 0.8826, 0.6218, 0.3974], ["Si", 0.9983, 0.2501, 0.3453], ["Si", 0.252, 0.9999, 0.3509], ["Si", 0.0023, 0.7517, 0.3519], ["Si", 0.2514, 0.5014, 0.3495], ["Si", 0.4993, 0.2495, 0.3515], ["Si", 0.7495, 0.9987, 0.3489], ["Si", 0.4974, 0.747, 0.3477], ["Si", 0.7504, 0.5002, 0.3516], ["Si", 0.125, 0.125, 0.305], ["Si", 0.375, 0.375, 0.305], ["Si", 0.125, 0.625, 0.305], ["Si", 0.375, 0.875, 0.305], ["Si", 0.625, 0.125, 0.305], ["Si", 0.875, 0.375, 0.305], ["Si", 0.625, 0.625, 0.305], ["Si", 0.875, 0.875, 0.305], ["Si", 0.0, 0.0, 0.2614], ["Si", 0.25, 0.25, 0.2614], ["Si", 0.0, 0.5, 0.2614], ["Si", 0.25, 0.75, 0.2614], ["Si", 0.5, 0.0, 0.2614], ["Si", 0.75, 0.25, 0.2614], ["Si", 0.5, 0.5, 0.2614], ["Si", 0.75, 0.75, 0.2614], ["Si", 0.125, 0.375, 0.2179], ["Si", 0.375, 0.125, 0.2179], ["Si", 0.125, 0.875, 0.2179], ["Si", 0.375, 0.625, 0.2179], ["Si", 0.625, 0.375, 0.2179], ["Si", 0.875, 0.125, 0.2179], ["Si", 0.625, 0.875, 0.2179], ["Si", 0.875, 0.625, 0.2179], ["Si", 0.0, 0.25, 0.1743], ["Si", 0.25, 0.0, 0.1743], ["Si", 0.0, 0.75, 0.1743], ["Si", 0.25, 0.5, 0.1743], ["Si", 0.5, 0.25, 0.1743], ["Si", 0.75, 0.0, 0.1743], ["Si", 0.5, 0.75, 0.1743], ["Si", 0.75, 0.5, 0.1743], ["Si", 0.125, 0.125, 0.1307], ["Si", 0.375, 0.375, 0.1307], ["Si", 0.125, 0.625, 0.1307], ["Si", 0.375, 0.875, 0.1307], ["Si", 0.625, 0.125, 0.1307], ["Si", 0.875, 0.375, 0.1307], ["Si", 0.625, 0.625, 0.1307], ["Si", 0.875, 0.875, 0.1307], ["Si", 0.9985, 0.9983, 0.0889], ["Si", 0.2502, 0.2542, 0.0852], ["Si", 0.0009, 0.4945, 0.0843], ["Si", 0.2565, 0.748, 0.0883], ["Si", 0.4963, 0.0009, 0.0861], ["Si", 0.7452, 0.2572, 0.0852], ["Si", 0.4992, 0.4987, 0.0842], ["Si", 0.7513, 0.7489, 0.0858], ["Si", 0.1282, 0.373, 0.0366], ["Si", 0.3725, 0.1282, 0.0412], ["Si", 0.1312, 0.8752, 0.0483], ["Si", 0.3742, 0.6278, 0.0403], ["Si", 0.6193, 0.3781, 0.0355], ["Si", 0.8753, 0.1252, 0.0465], ["Si", 0.6241, 0.8762, 0.0428], ["Si", 0.8719, 0.6187, 0.0406], ["Si", 0.0105, 0.2192, 0.9988], ["Si", 0.2219, 0.0191, 0.002], ["Si", 0.0295, 0.7302, 0.0074], ["Si", 0.2375, 0.5248, 0.9932], ["Si", 0.5175, 0.2198, 0.9931], ["Si", 0.7373, 0.0214, 0.0021], ["Si", 0.5154, 0.7402, 0.9971], ["Si", 0.7232, 0.5286, 0.9911], ["O", 0.4364, 0.9492, 0.7378], ["Sc", 0.2866, 0.3433, 0.5863], ["Sc", 0.8944, 0.9148, 0.5935], ["O", 0.2244, 0.7016, 0.4875], ["Sc", 0.7283, 0.2863, 0.5418], ["Sc", 0.8527, 0.8177, 0.8298], ["O", 0.0545, 0.8945, 0.555], ["O", 0.6884, 0.4425, 0.7501], ["O", 0.9499, 0.0168, 0.7176], ["Er", 0.9636, 0.9494, 0.9179], ["Sc", 0.5048, 0.6977, 0.8242], ["O", 0.2102, 0.7082, 0.6118], ["O", 0.7947, 0.9643, 0.9577], ["O", 0.7329, 0.2011, 0.482], ["O", 0.2724, 0.4122, 0.8442], ["O", 0.2648, 0.1573, 0.7033], ["O", 0.4297, 0.3633, 0.762], ["O", 0.6964, 0.231, 0.6028], ["O", 0.6317, 0.6495, 0.9806], ["Sc", 0.3476, 0.531, 0.8862], ["Sc", 0.2834, 0.4624, 0.7817], ["O", 0.506, 0.16, 0.8318], ["Sc", 0.1237, 0.7647, 0.6668], ["Sc", 0.3545, 0.5994, 0.6439], ["O", 0.2786, 0.9603, 0.9595], ["O", 0.7503, 0.9324, 0.6335], ["O", 0.69, 0.987, 0.7082], ["O", 0.874, 0.7775, 0.8944], ["Sc", 0.346, 0.7558, 0.7333], ["O", 0.4587, 0.7166, 0.6803], ["Sc", 0.6648, 0.0321, 0.8324], ["O", 0.9449, 0.5352, 0.7068], ["O", 0.9502, 0.7809, 0.6403], ["O", 0.7435, 0.3647, 0.8589], ["Sc", 0.9682, 0.6387, 0.7643], ["O", 0.4847, 0.6421, 0.5957], ["Sc", 0.1924, 0.7252, 0.8275], ["O", 0.9237, 0.264, 0.7573], ["O", 0.9861, 0.6199, 0.547], ["O", 0.7599, 0.4841, 0.9432], ["Sc", 0.0372, 0.4331, 0.556], ["O", 0.7242, 0.7153, 0.685], ["O", 0.0244, 0.7983, 0.8038], ["Sc", 0.8684, 0.3548, 0.9076], ["Er", 0.0177, 0.1039, 0.5413], ["O", 0.2224, 0.6289, 0.6952], ["O", 0.8335, 0.6398, 0.808], ["Sc", 0.6049, 0.8747, 0.7515], ["O", 0.3412, 0.0014, 0.8695], ["O", 0.8109, 0.0172, 0.5467], ["O", 0.5734, 0.0005, 0.4791], ["O", 0.0637, 0.4759, 0.4823], ["O", 0.121, 0.6248, 0.9812], ["O", 0.4806, 0.4688, 0.6775], ["O", 0.7554, 0.6977, 0.5911], ["Sc", 0.3649, 0.0147, 0.6846], ["Sc", 0.517, 0.5192, 0.5511], ["O", 0.8655, 0.01, 0.8587], ["Sc", 0.8321, 0.3821, 0.7157], ["O", 0.7305, 0.1694, 0.795], ["O", 0.2538, 0.8676, 0.7875], ["O", 0.9883, 0.802, 0.9645], ["O", 0.3297, 0.6412, 0.7866], ["Er", 0.5944, 0.7866, 0.6316], ["Sc", 0.8011, 0.1117, 0.7364], ["O", 0.2622, 0.4154, 0.6436], ["O", 0.5274, 0.906, 0.8115], ["O", 0.1277, 0.8329, 0.8915], ["Er", 0.6627, 0.8428, 0.9217], ["Sc", 0.7576, 0.9962, 0.4899], ["O", 0.9045, 0.2925, 0.5526], ["O", 0.2322, 0.4899, 0.5511], ["O", 0.6934, 0.4711, 0.5385], ["Sc", 0.6412, 0.0794, 0.6513], ["O", 0.998, 0.7799, 0.7216], ["Sc", 0.0871, 0.4526, 0.8527], ["O", 0.2851, 0.3262, 0.4718], ["Er", 0.5995, 0.3395, 0.8059], ["Er", 0.745, 0.5651, 0.8659], ["O", 0.7661, 0.2198, 0.6845], ["Sc", 0.0954, 0.2076, 0.7291], ["Sc", 0.3684, 0.3189, 0.7026], ["O", 0.9423, 0.5217, 0.8899], ["O", 0.9366, 0.2574, 0.9563], ["Sc", 0.1025, 0.4553, 0.6782], ["O", 0.1034, 0.1037, 0.9838], ["O", 0.6035, 0.0099, 0.8942], ["O", 0.8718, 0.3728, 0.4506], ["O", 0.2255, 0.8876, 0.6987], ["O", 0.9459, 0.0168, 0.4779], ["O", 0.5493, 0.7001, 0.7587], ["O", 0.1687, 0.5973, 0.8816], ["Sc", 0.8499, 0.8681, 0.6894], ["O", 0.451, 0.5158, 0.488], ["O", 0.7765, 0.7965, 0.4815], ["Sc", 0.6065, 0.5739, 0.7118], ["O", 0.4778, 0.7998, 0.9503], ["O", 0.1302, 0.1381, 0.4544], ["O", 0.0024, 0.2915, 0.8651], ["O", 0.1922, 0.3765, 0.7316], ["O", 0.475, 0.372, 0.584], ["O", 0.7586, 0.9181, 0.7862], ["Sc", 0.5876, 0.3523, 0.6402], ["Sc", 0.1329, 0.7331, 0.5531], ["O", 0.4989, 0.211, 0.6693], ["O", 0.5348, 0.5225, 0.8458], ["Sc", 0.0879, 0.9209, 0.7559], ["O", 0.4982, 0.9645, 0.6413], ["O", 0.1376, 0.2604, 0.566], ["O", 0.0125, 0.2955, 0.6799], ["O", 0.3643, 0.7186, 0.8676], ["O", 0.4653, 0.2364, 0.9449], ["O", 0.7312, 0.4676, 0.6605], ["O", 0.6326, 0.1218, 0.9883], ["O", 0.9793, 0.4658, 0.6185], ["Sc", 0.2524, 0.5005, 0.4885], ["Er", 0.9365, 0.1693, 0.8196], ["O", 0.1011, 0.5522, 0.798], ["Sc", 0.3087, 0.8609, 0.9085], ["Sc", 0.4632, 0.1235, 0.8932], ["Sc", 0.0296, 0.677, 0.9148], ["O", 0.9683, 0.079, 0.6078], ["O", 0.3772, 0.8718, 0.4551], ["Sc", 0.8497, 0.6044, 0.6415], ["Sc", 0.3766, 0.0016, 0.8048], ["Er", 0.8984, 0.2528, 0.6262], ["O", 0.6356, 0.6263, 0.4547], ["Er", 0.8011, 0.6418, 0.5296], ["O", 0.308, 0.4976, 0.9486], ["O", 0.0947, 0.0933, 0.7836], ["O", 0.6547, 0.7475, 0.8621]]}, "definitions": "The barrier for holes is the channel's valence edge less the insulator's, and that for electrons is the insulator's conduction edge less the channel's. By our own rule, the glass's valence edge passes over one filled level for every 20 anions, which in oxides usually puts it 0.2 to 0.7 eV under the highest, and with nitrogen can put it further. Its conduction edge passes over up to as many empty levels that are spread over fewer than ten atoms.", "run_times": ["r²SCAN and HSE06 on the channel's crystal in our DFT code (8 atoms): 26 s on 16 vCPUs (Intel Xeon).", "melt, quench and vibrations of the glass with PET-MAD, 6 runs (100 atoms): 1,855 to 2,934 s each on 4 vCPUs (AMD EPYC).", "r²SCAN relaxation of the glass in our DFT code, 6 runs (100 atoms): 151 to 517 s each on 16 vCPUs (AMD EPYC, Intel Xeon).", "levels of the glass in our DFT code, once with HSE06 and twice with dielectric-dependent PBE0, 6 runs (100 atoms): 275 to 512 s each on 16 vCPUs (AMD EPYC, Intel Xeon).", "melt and quench of the insulator on the channel with PET-MAD, 10 runs (219 atoms): 713 to 1,562 s each on 16 vCPUs (AMD EPYC, Intel Xeon).", "r²SCAN relaxation of the stack in our DFT code, 10 runs (219 atoms): 120 to 293 s each on 16 vCPUs (AMD EPYC, Intel Xeon)."]}